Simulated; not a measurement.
{"formula": "Hf6MoIn5", "space_group": "Cmmm", "property": "Bader charges", "method": {"name": "r²SCAN, with Bader's analysis of the density", "program": "our DFT code", "known_error": "In our tests on over 100 crystals, our DFT code's and VASP's mean charges of an element differed by 0.01 e in the median, and by about 0.3 e at most, in perchlorates, where our DFT code's match a calculation with all the electrons."}, "notes": ["Sites are numbered by element in the order of the structure's list, and are given only where an element's atoms differ by 0.05 e or more.", "A Bader charge is not an oxidation state: in a salt it's usually smaller, and in an alloy it also counts how the atoms share the space.", "Our own script averages the atoms' charges, and gives any maximum of the density on a bond between two like atoms of a non-metal or metalloid to those atoms.", "Electrons between the atoms, as in an electride, count as an atom's unless the density has a maximum there.", "The values leave out spin–orbit coupling."], "values": {"mean_charges_e": {"Hf": 0.89, "Mo": -1.05, "In": -0.86}, "charges_of_unlike_sites_e": {"In1": -0.77, "In2": -0.89, "In3": -0.87}, "mean_basin_volumes_Å3": {"Hf": 17.8, "Mo": 22.9, "In": 24.2}}, "structure": {"cell": {"a": 4.397, "b": 13.433, "c": 8.475}, "sites": [["Hf", "4k", 0, 0, 0.2297], ["Hf", "8n", 0, 0.3365, 0.2395], ["Mo", "2b", 0.5, 0, 0], ["In", "2c", 0.5, 0, 0.5], ["In", "4i", 0, 0.1633, 0], ["In", "4j", 0, 0.1663, 0.5]], "relaxed_in": "r²SCAN", "starting_structure": "a calculated one from the Alexandria database"}, "ground_state": {"method": "r²SCAN", "program": "our DFT code", "energy_above_hull_meV_per_atom": 53, "magnetic_order": "none"}, "run_times": {"this_property": ["Our DFT code, r²SCAN single point with Bader charges (12 atoms, 400 k-points): 21 s on 16 vCPUs (AMD EPYC)."]}}